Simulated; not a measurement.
{"formula": "RuIrO4", "space_group": "Cmmm", "property": "surface energy and work function", "of": {"face": "(1 0 0)", "termination": "O, with RuIrO2 at 1.22 Å beneath it as cut"}, "method": {"name": "r²SCAN on a slab", "program": "dft", "known_error": "In our r²SCAN tests on four faces of Fe and Ni, work functions were 0.25 to 1.0 eV too low, and Fe's mean surface energy matched measurement; other magnets' are untested."}, "notes": ["The slab was started in the crystal's magnetic order, and no other was tried at the face.", "The surface stress is rough: in our test on one face of a metal, it went from 0.8 to 1.9 N/m with the mesh and the thickness.", "The moments are sizes, for each element's outermost atoms, however deep those lie. Each is within a sphere whose radius is about 0.4 of its atom's shortest bond, so a change in that bond at the face changes the value by that alone.", "The cut breaks 10.0 Ru–O (1.95 Å) bonds per nm², for the two new faces together.", "The slab is bare and stoichiometric. A learned potential (PET-OMat) chose its cut and starting positions, from which r²SCAN relaxed it. A reconstruction may have been missed, and no other thickness was tried.", "The values leave out spin–orbit coupling.", "The remaining notes are on the crystal's structure and ground state.", "Without a U, r²SCAN can turn an insulating oxide or halide with moments into a metal.", "The magnetic orders were compared without spin–orbit coupling, which is strong on Ru, and can change which is lowest.", "r²SCAN can give a metal moments that are too large, or that the real one lacks, and can choose the wrong order."], "values": {"surface_energy_J_per_m2": 1.57, "work_function_eV": 5.98, "tensile_surface_stress_averaged_over_directions_N_per_m": 1.4, "outer_atoms_move_out_from_slab_middle_A": {"O": 0.02}, "moment_within_spheres_of_topmost_atoms_μB": {"Ru": 0.46}, "their_moment_within_spheres_in_the_crystal_μB": {"Ru": 0.51}}, "structure": {"cell": {"a": 6.344, "b": 6.348, "c": 3.137}, "sites": [["Ru", "2a", 0, 0, 0], ["Ir", "2c", 0.5, 0, 0.5], ["O", "4g", 0.307, 0, 0], ["O", "4j", 0, 0.1919, 0.5]], "relaxed_in": "r²SCAN", "starting_structure": "a calculated one from the Open Quantum Materials Database", "slab": {"atoms": 48, "thickness_A": 12.7, "surface_cell": {"a": 6.27, "b": 7.08, "gamma": 63.7}}}, "ground_state": {"method": "r²SCAN", "program": "dft", "energy_above_hull_meV_per_atom": 0, "magnetic_order": "antiferromagnetic"}, "notes_on_the_results": {"notes": ["The remaining notes are on the crystal's structure and ground state.", "The crystal's relaxation began in space group P2/m with 6 atoms in the primitive cell, and ended within 0.03 Å of the higher symmetry of space group Cmmm."]}, "run_times": {"this_property": ["The learned potential PET-OMat, first guess at the structure, which DFT may not use (12 atoms): 8 s on 4 vCPUs (AMD EPYC).", "The learned potential PET-OMat, screening and relaxations of candidate slabs, 3 runs (at most 96 atoms): from 64 s (1 face) to 5.2 min (13 faces) on 16 vCPUs (AMD EPYC), summing to 7.7 min.", "r²SCAN relaxation in a fixed cell, 3 runs (spin-polarised, cell with vacuum): from 1.8 min (48 atoms, 36 k-points, 7 steps) to 2.8 min (36 atoms, 54 k-points, 6 steps) on 16 vCPUs (Intel Xeon), summing to 7.2 min.", "r²SCAN single point, 6 runs (spin-polarised): from 60 s (12 atoms, 1,701 k-points) to 3.9 min (48 atoms, 81 k-points, cell with vacuum) on 16 vCPUs (Intel Xeon), summing to 14 min.", "Together these used 7.7 vCPU-hours.", "These runs were for 3 cuts of its faces together."]}}